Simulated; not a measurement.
{"formula": "V9Fe3Ga4", "space_group": "Pm", "property": "plasma frequency and Fermi velocity", "method": {"name": "r²SCAN", "program": "The DFT code and BoltzTraP2 26.3.1", "known_error": "In our tests on 28 metals, its plasma frequencies missed the measured ones by 13% in the median and were mostly too high, most of all in the magnets Fe and FeSn, at 1.7 and 2.6 times the measured."}, "notes": ["BoltzTraP2 interpolated the bands from 1980 irreducible k-points. The sums over the Fermi surface are at 300 K, without spin–orbit coupling. The plasma frequency is Drude's, unscreened. All electrons are taken to have one mean free path λ, which isn't calculated. Correlations that make electrons heavier are left out.", "These are the figures of the magnetic order that is given, and can change much with that order.", "The remaining notes are on the crystal's structure and ground state.", "r²SCAN puts the magnetic metals Cr, Fe and Co too low in energy beside many of their compounds, so one that has been made can seem unstable, most of all where that element is among its competing phases.", "r²SCAN can give a metal moments that are too large, or that the real one lacks, and can choose the wrong order."], "caution": "The crystal's structure or ground state is in some doubt; see the notes after the results.", "values": {"plasma_frequency_eV": 1.73, "rms_fermi_velocity_1e5_m_per_s": 1.56, "resistivity_times_mean_free_path_1e-16_ohm_m2": 29.5, "lowest_plasma_frequency_eV": 1.56, "highest_plasma_frequency_eV": 1.96, "resistivity_times_mean_free_path_along_best_axis_1e-16_ohm_m2": 24.8, "resistivity_times_mean_free_path_along_worst_axis_1e-16_ohm_m2": 35.4, "spin_polarisation_of_current_percent": -4}, "structure": {"cell": {"a": 4.711, "b": 4.67, "c": 9.435, "beta": 90.25}, "sites": [["V", "1a", 0, 0, 0], ["V", "1a", 0.0105, 0, 0.4989], ["V", "1a", 0.5078, 0, 1.0017], ["V", "1b", 0.2522, 0.5, 0.3767], ["V", "1b", 0.2526, 0.5, 0.8764], ["V", "2c", 0.7526, 0.2486, 0.75], ["V", "2c", 0.7596, 0.2465, 0.2526], ["Fe", "1a", 0.5063, 0, 0.5002], ["Fe", "1b", 0.2546, 0.5, 0.1274], ["Fe", "1b", 0.2534, 0.5, 0.6254], ["Ga", "1a", 0.2556, 0, 0.7496], ["Ga", "1a", 0.2578, 0, 0.2504], ["Ga", "1b", 0.7516, 0.5, 0.5016], ["Ga", "1b", 0.7547, 0.5, 0.0018]], "relaxed_in": "r²SCAN", "starting_structure": "a calculated one from the Materials Project"}, "ground_state": {"method": "r²SCAN", "program": "dft", "energy_above_hull_meV_per_atom": 44, "magnetic_order": "ferrimagnetic", "kind_of_order_is_decided_in_this_method": false}, "notes_on_the_results": {"notes": ["The plasma frequency is 1.96 eV along b, 1.65 at 15° from the normal to the bc plane and 1.56 at 15° from c, with a root mean square of 1.73.", "The resistivity times λ is 24.8 × 10⁻¹⁶ Ω m² along b, 30.2 at 11° from the normal to the bc plane and 35.4 at 11° from c, with a harmonic mean of 29.5.", "The mean plasma frequency is 1.20 eV for the majority spin and 1.25 eV for the minority spin, which add in squares. In these sums the two spins have 0.40 and 0.21 states per eV and atom, with root-mean-square velocities of 1.34 and 1.90 × 10⁵ m/s. With one relaxation time, the current's spin polarisation is 4%, in favour of the minority spin.", "The remaining notes are on the crystal's structure and ground state.", "The magnetic order is undecided, since the lowest states are too close to rank with confidence."]}, "run_times": {"this_property": ["r²SCAN single point with band energies, 12 runs (16 atoms, 432 k-points, spin-polarised): from 81 s (bands at 112 k-points) to 3.0 min (bands at 320 k-points) on 16 vCPUs (AMD EPYC), summing to 27 min.", "BoltzTraP2, band interpolation and Boltzmann transport, 4 runs (16 atoms): from 7 s (31 bands, 112 irreducible k-points) to 24 s (31 bands, 1,980 irreducible k-points) on 4 vCPUs (AMD EPYC), summing to 46 s.", "Together these used 7.3 vCPU-hours."]}}